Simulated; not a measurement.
{"step": "CH3CNCH2* → CH3CNCH* + H*", "face": "IrAl(110)", "about": "Part of a network of reactions for the thermal atomic layer deposition of IrAl on itself. The slab was cut from the crystal at rev-vdW-DF2's lattice (a = 3.006 Å), and is 6.5 Å thick, with its lowest 50% of atoms held and Al and Ir outermost. In rev-vdW-DF2 it had the lowest surface energy, by only 1 to 3%, of 8 endings of 5 low-index faces that aren't polar, each in its smallest cell, at chemical potentials midway between those of the film's equilibria with its two neighbouring solids. In rev-vdW-DF2's tests of this slab with Cl, CO and an adatom, a finer k-mesh than the energies' moved an energy of adsorption by up to 0.04 eV (2.2%), a wider cell (where the site was the same) by 0.02 eV (1.0%), and more held layers by 0.08 eV (4.1%), where the percentages are of those energies' mean size.", "method": "Plane-wave PAW DFT in our DFT code. rev-vdW-DF2 made the structures and vibrations, from starts that learned potentials proposed, and r²SCAN+rVV10, optB88-vdW and RPBE are single points on those structures. optB88-vdW is close kin to rev-vdW-DF2, so their agreement shows little, and RPBE has no dispersion, so it binds large fragments too weakly. A star marks what is adsorbed. Each fragment is alone in its cell on a clean face, where a film that grows is crowded and rough. Energies are electronic, with no zero-point energy unless they say so. The slab is Al32Ir32, with its lowest 32 atoms held, in a cell of 1.02 nm² by 22.5 Å, with a dipole correction. Its k-mesh is 2×2 shifted for structures and 3×3 for energies, which are extrapolated from a Gaussian smearing of 0.2 eV. Each energy had a search for lower electronic states. rev-vdW-DF2's also tested for a magnet, and the other methods have spin only where it found one. Wavenumbers are with the slab held still, so by the reduced mass the stretch of a bond to one of its atoms is too low, by up to about half where that atom is much the lighter. Reactants and products are each at their lowest found, and apart, from runs that aren't among those timed here. Atoms count as bonded within 1.22 times the sum of their covalent radii plus 0.1 Å, and hollows of different stacking aren't told apart.", "search": "The learned potential PET-MAD began 18 scans and 40 guesses with the bonds half made, and refined the lowest, which it also tried at 24 other places. Another learned potential climbed from 32 copies of the lowest tops. DFT tried 1 of the lowest paths, and a lower one may exist. Moves between sites and conformers are taken to be faster than the step. One calculator jumped between all these structures, which is the likely cause of any warning on its trajectory's energy.", "known_errors": ["Against 15 barriers of small molecules on Ru, Rh, Ir and NiAl, derived from measurements (three are those of functionals that match molecular beams, one of them RPBE), the mean absolute error was 0.41 eV (46% of the mean size) in rev-vdW-DF2, 0.50 (55%) in r²SCAN+rVV10, 0.35 (39%) in optB88-vdW and 0.16 (18%) in RPBE. On average rev-vdW-DF2 put the 7 from the gas 0.56 eV (77%) too low, the 5 splittings on the surface 0.29 eV (31%) too low and the 3 recombinations 0.28 eV (22%) too high. In rev-vdW-DF2, 29 differences between them of over 0.2 eV (0.87 on average) were 58% off, and 86% had the right sign. So rev-vdW-DF2 missed our pass mark (0.2 eV and 25%, with differences under 50% off and 85% right in sign). RPBE met it. Trends between faces are barely tested. No measured case had a halogen, a precursor or a large ligand, or was on Mo or a silicide.", "A random 162 steps were searched again on PET-MAD alone, about three times as hard and from another seed. In rev-vdW-DF2 its top was over 0.1 eV lower (about 14% of a typical barrier) in 24, and that much higher in 11. Only 10 of the lower ones were converged saddles that lead to the products, and those were at most 0.5 eV lower.", "As a test of the program alone, VASP made r²SCAN+rVV10 single points on the same structures for 1099 steps of smaller fragments without spin. Its barriers differed from our DFT code's by a mean 0.004 eV (0.6% of their mean size), and by at most 0.03."], "outcome": "The top is a saddle that was converged on DFT's forces, with a negative curvature along its mode. DFT relaxations from its two sides gave the structures before and after it. Those could stop at 0.05 eV/Å, so either may be a shelf and no true minimum.", "top_above_the_reactants_eV": {"rev-vdW-DF2": 0.46, "r²SCAN+rVV10": 0.37, "optB88-vdW": 0.56, "RPBE": 0.28, "range": "0.28 eV, 67% of their mean size (0.19 eV without RPBE)"}, "reaction_energy_eV": {"rev-vdW-DF2": -0.43, "r²SCAN+rVV10": -0.54, "optB88-vdW": -0.36, "RPBE": -0.62, "range": "0.26 eV, 53% of their mean size (0.18 eV without RPBE)", "signs": "agree"}, "rates": {"about": "By transition-state theory, at kT/h over the highest in free energy of the top and the two sides, with no tunnelling, diffusion or count of equivalent paths. Where two fragments meet, a constant is per site, and is to be multiplied by both coverages. The adsorbate's atoms vibrate harmonically on a rigid slab, with imaginary modes and those under 50 cm⁻¹ raised to that, which understates the entropy of what is loosely bound.", "°C": [200, 300, 400], "forward": {"rev-vdW-DF2_zero_point_change_to_the_top_eV": -0.15, "rev-vdW-DF2_prefactor_over_the_top_at_300_°C_per_s": "3.1e+13", "log10_rate_constant_per_s": {"rev-vdW-DF2": [10.2, 10.8, 11.3], "r²SCAN+rVV10": [11.1, 11.6, 11.9], "optB88-vdW": [9.0, 9.9, 10.5], "RPBE": [12.0, 12.3, 12.6], "range": [3.0, 2.4, 2.1], "range_without_RPBE": [2.1, 1.7, 1.4]}}, "backward": {"rev-vdW-DF2_zero_point_change_to_the_top_eV": -0.01, "rev-vdW-DF2_prefactor_over_the_top_at_300_°C_per_s": "2.5e+12", "log10_rate_constant_per_s": {"rev-vdW-DF2": [3.0, 4.6, 5.8], "r²SCAN+rVV10": [2.8, 4.5, 5.7], "optB88-vdW": [2.6, 4.3, 5.5], "RPBE": [2.9, 4.5, 5.7], "range": [0.4, 0.3, 0.3], "range_without_RPBE": [0.4, 0.3, 0.3]}}}, "in_rev-vdW-DF2": {"apart": {"CH3CNCH2*": "C to 1 Ir (×2); N to 1 Al", "CH3CNCH*": "C to 1 Ir (×2)", "H*": "H to 1 Ir"}, "along_the_path": {"before": {"eV_against_the_top_on_the_structures_mesh": -0.45, "parting_C1–H2_Å": 1.1, "bonded": "C to 1 Ir (×2)"}, "top": {"eV_against_the_top_on_the_structures_mesh": 0.0, "parting_C1–H2_Å": 1.45, "bonded": "C to 1 Ir (×2); H to 1 Ir"}, "after": {"eV_against_the_top_on_the_structures_mesh": -0.26, "parting_C1–H2_Å": 2.28, "bonded": "C to 1 Al and 1 Ir; H to 1 Ir; C to 1 Ir"}}, "at_the_top": {"bonds_to_the_slab_Å": {"C1–Ir(s)": [2.1], "H2–Ir(s)": [1.7], "C5–Ir(s)": [2.0]}, "own_bonds_Å": {"C1–H3": 1.1, "C1–N4": 1.32, "N4–C5": 1.35, "C5–C6": 1.51, "C6–H7": 1.1, "C6–H8": 1.11, "C6–H9": 1.1}, "bader_charge_e": -0.32, "bader_charges_e": {"C1": 0.39, "H2": -0.03, "H3": 0.06, "N4": -1.16, "C5": 0.33, "C6": 0.01, "H7": 0.03, "H8": 0.03, "H9": 0.02}, "work_function_eV": {"clean": 5.22, "with_it": 4.89}, "d_band_centre_of_the_bonded_atoms_when_clean_eV": -1.69, "largest_move_of_a_slab_atom_Å": 0.19, "wavenumbers_cm-1": "673i 44 100 109 162 291 324 414 511 529 589 688 897 929 954 1082 1183 1270 1326 1373 1404 1411 1769 2904 2971 3018 3020", "structure_Å": "C1 0.00 0.00 1.93; H2 0.81 -1.09 1.43; H3 -0.76 -0.48 2.57; N4 0.72 0.93 2.53; C5 1.65 1.69 1.92; C6 2.49 2.47 2.89; H7 1.91 2.71 3.80; H8 3.34 1.83 3.21; H9 2.92 3.38 2.45; Ir(s) 0.18 -0.60 -0.07; Ir(s) 1.92 1.78 -0.07"}}, "run_times": ["a search for a fragment's poses with the learned potential PET-MAD (73 atoms): 551 s on 16 vCPUs (Intel Xeon).", "a search for a step's saddles with the learned potential PET-MAD (73 atoms): 517 s on 16 vCPUs (Intel Xeon).", "rev-vdW-DF2 search for a saddle and its ends in our DFT code, with the learned potential PET-MAD choosing the steps (73 atoms): 281 s on 16 vCPUs (AMD EPYC).", "rev-vdW-DF2 relaxation of a slab in our DFT code (64 atoms): 18 s on 16 vCPUs (AMD EPYC).", "rev-vdW-DF2 single point on a slab in our DFT code, with a search for lower electronic states, 3 runs (64 to 73 atoms): 18 to 173 s each on 16 vCPUs (AMD EPYC).", "r²SCAN+rVV10 single point on a slab in our DFT code, with a search for lower electronic states, 2 runs (64 to 73 atoms): 67 to 124 s each on 16 vCPUs (AMD EPYC, Intel Xeon).", "optB88-vdW single point on a slab in our DFT code, with a search for lower electronic states, 2 runs (64 to 73 atoms): 24 to 53 s each on 16 vCPUs (AMD EPYC).", "RPBE single point on a slab in our DFT code, with a search for lower electronic states, 2 runs (64 to 73 atoms): 18 to 40 s each on 16 vCPUs (AMD EPYC).", "searches for saddles and their ends with a learned potential, and not DFT (73 atoms): 18 s on one shared H100.", "rev-vdW-DF2 force constants of an adsorbate by finite differences in our DFT code, 2 runs (73 atoms): 342 to 570 s each on 16 vCPUs (Intel Xeon)."]}